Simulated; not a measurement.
{"formula": "BiAlTeO6", "space_group": "P312", "property": "refractive index and optical absorption", "method": {"name": "r²SCAN with spin–orbit coupling, by independent particles, with the shift that would give HSE06's gap without the coupling, and without excitons, local fields or phonons", "program": "dft", "known_error": "In our tests it missed 15 measured gaps of compounds of Tl, Pb or Bi by 0.4 eV on average, mostly too low, and eight refractive indices were 4% too high."}, "notes": ["Each transition is smeared by 0.1 eV, which limits how well an onset is placed.", "The remaining notes are on the crystal's structure and ground state.", "With spin–orbit coupling a gap in r²SCAN is usually too narrow, so it needn't be nearer the real one than the gap without."], "structure": {"cell": {"a": 5.078, "c": 5.019}, "sites": [["Bi", "1a", 0, 0, 0], ["Al", "1d", "1/3", "2/3", 0.5], ["Te", "1f", "2/3", "1/3", 0.5], ["O", "6l", 0.0024, 0.3749, 0.2893]], "relaxed_in": "r²SCAN", "starting_structure": "a calculated one from the Open Quantum Materials Database"}, "values": {"refractive_index_at_long_wavelengths": 2.05, "electronic_permittivity": 4.19, "refractive_index_at_589_nm": 2.13, "refractive_index_at_589_nm_by_polarisation": {"across c": 2.11, "along c": 2.15}, "birefringence_at_long_wavelengths": 0.025, "birefringence_at_589_nm": 0.034, "abbe_number": 17, "onset_of_direct_absorption_at_1_per_μm_eV": 3.39, "onset_above_band_gap_eV": 0.12, "onset_of_direct_absorption_at_10_per_μm_eV": 3.95, "direct_absorption_at_589_nm_per_μm": 0, "efficiency_of_an_ideal_solar_cell_0.5_μm_thick_by_direct_absorption_percent": 1.7}, "ground_state": {"method": "r²SCAN", "program": "dft", "energy_above_hull_meV_per_atom": 0, "magnetic_order": "none"}, "notes_on_the_results": {"notes": ["Every transition is moved up by 0.75 eV, which without the coupling would make the least direct gap 4.01 eV, as in HSE06. The coupling narrows r²SCAN's least direct gap by 0.70 eV, to 2.55 eV, which the shift makes 3.31 eV. It narrows r²SCAN's band gap by 0.61 eV, and the same change turns the 3.88 eV in HSE06 into 3.27 eV.", "Some polarisation reaches 1 per μm at 3.36 eV, and at 3.50 eV all of them do, a spread of 0.14 eV. By axis, it is first reached at 3.36 eV across c and 3.50 eV along c.", "Up to 10 eV, the mean ε₂, smoothed, has peaks of 3.6 at 4.8 eV and 4.5 at 6.5 eV.", "Without the coupling, by the same functional and shift, absorption would reach 1 per μm at 4.04 eV, which is 0.16 eV above its band gap of 3.88 eV; the index at 589 nm would be 2.11; the Abbe number would be 25.6; a film's efficiency would be 0.0%.", "The remaining notes are on the crystal's structure and ground state.", "Without spin–orbit coupling, a wide gap in r²SCAN of an oxide of Bi is typically within about 10% of the measured edge of absorption."]}, "run_times": {"this_property": ["r²SCAN single point (9 atoms, 96 k-points): 4 s on 4 vCPUs (AMD EPYC).", "HSE06 single point with band energies (9 atoms, 4×4×4 k-mesh, bands at 3 k-points): 16 s on 16 vCPUs (AMD EPYC).", "r²SCAN+SOC single point with band energies (9 atoms, 96 k-points, with a search for the band edges over many further k-points): 9 s on 16 vCPUs (AMD EPYC).", "r²SCAN+SOC single point with independent-particle optics (9 atoms, 150 k-points, 18,750-point k-mesh for the optics, 52 empty bands): 21 min on 16 vCPUs (AMD EPYC).", "r²SCAN single point with independent-particle optics (9 atoms, 150 k-points, 18,750-point k-mesh for the optics, 26 empty bands): 3.5 min on 16 vCPUs (AMD EPYC).", "r²SCAN single point with independent-particle optics (9 atoms, 150 k-points, 26 empty bands): 96 s on 4 vCPUs (AMD EPYC).", "Together these used 6.7 vCPU-hours."]}}